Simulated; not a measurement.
{"formula": "ZnCoSnF6", "space_group": "P312", "property": "altermagnetism and spin splitting", "method": {"name": "r²SCAN+U (U = 2.3 eV on Co)", "program": "dft", "known_error": "Its classing of a given order agreed with a second analysis for all 137 antiferromagnets in our tests, so it is as sure as the calculated order and structure."}, "notes": ["These values belong to the calculated collinear order, which may well not be the real one, and another order would have others.", "The values leave out spin–orbit coupling.", "The remaining notes are on the crystal's structure and ground state.", "In our tests on five chlorides and bromides, the gap in r²SCAN with a U was up to 1.5 eV too narrow. We have tested no fluoride, whose gap may be several eV too narrow.", "r²SCAN+U can choose the wrong magnetic order, or give one to a crystal that really has none."], "caution": "The crystal's structure or ground state is in some doubt; see the notes after the results.", "values": {"is_altermagnet": false, "largest_spin_moment_within_a_sphere_μB": 2.65}, "structure": {"cell": {"a": 5.366, "c": 5.081}, "sites": [["Zn", "1a", 0, 0, 0], ["Co", "1c", "1/3", "2/3", 0], ["Sn", "1f", "2/3", "1/3", 0.5], ["F", "6l", 0.0252, 0.3317, 0.7851]], "relaxed_in": "r²SCAN+U (U = 2.3 eV on Co)", "starting_structure": "a calculated one from the Alexandria database"}, "ground_state": {"method": "r²SCAN+U", "program": "dft", "energy_above_hull_meV_per_atom": 54, "magnetic_order": "antiferromagnetic", "kind_of_order_is_decided_in_this_method": false}, "notes_on_the_results": {"notes": ["In the calculated order, spins are opposed in all of the Co–Co pairs at 5.08 Å and in 2/3 at 5.37 Å. The real crystal's pattern can be another.", "It isn't an altermagnet, since a translation takes one spin's atoms to the other's, which makes the two spins' bands the same at every k-point. None of the orders that were searched is one.", "The remaining notes are on the crystal's structure and ground state.", "The magnetic order is undecided, since the lowest states are too close to rank with confidence.", "The gap depends on the order: in r²SCAN+U and on the same k-points, another state, with a net moment of 3.0 μB per formula unit, has a gap that is 0.09 eV narrower."]}}